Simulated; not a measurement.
{"formula": "ErPdSb", "space_group": "F-43m", "property": "the elastic constants, and the bulk, shear and Young's moduli", "method": {"name": "small strains, starting from the crystal as relaxed in PBE", "program": "our DFT code", "run_in": "PBE", "as_run": ["Our DFT code strained the relaxed crystal, in PBE."], "in_general": "The cell is strained slightly along each independent direction, its atoms are relaxed, and the elastic constants are read from the stresses, in the ground state's own method and magnetic order. The moduli are Hill's means for a dense polycrystal at 0 K. They say how a perfect crystal gives at first, and nothing of when it yields or breaks. Our DFT code, VASP or ABINIT gives the forces and stresses, and our own scripts fit the constants to them. Outside our DFT code they also relax the atoms, and they correct VASP's stress for its cutoff.", "caveats": ["Our PAW files hold the 4f electrons of Er in the core, as those of a trivalent ion, so its 4f moments and levels are left out unless a method treats that shell by name."]}, "notes": ["Our DFT code strained the relaxed crystal, in PBE."], "structure": {"cell": {"a": 6.562}, "sites": [["Er", "4a", 0, 0, 0], ["Pd", "4c", 0.25, 0.25, 0.25], ["Sb", "4b", 0.5, 0.5, 0.5]], "relaxed_in": "PBE", "starting_structure": "a calculated one from the Materials Project"}, "values": {"bulk_modulus_in_GPa": 91, "shear_modulus_in_GPa": 45, "Young's_modulus_in_GPa": 115}, "notes_on_the_results": {"notes": ["Elastic constants in GPa (atoms relaxed under strains of about 1%): C₁₁ = 143, C₁₂ = 65.0, C₄₄ = 48.8.", "A polycrystal, by Hill's mean: bulk modulus 91.1 GPa, shear modulus 44.7 GPa, Young's modulus 115 GPa, Poisson's ratio 0.29."]}, "run_times": {"this_calculation": ["Our DFT code, PBE relaxation in a fixed cell for the elastic constants, 2 runs (3 atoms, 16×16×16 k-mesh): 18 s (4 steps) and 31 s (3 steps) on 16 vCPUs."]}}